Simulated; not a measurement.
{"formula": "Sb8Se3S9", "space_group": "P-1", "property": "doping limits", "method": {"name": "r²SCAN+rVV10 supercells of the charged native defects, at one k-point, corrected for their size, and set against HSE06's band edges", "program": "VASP 6.6.1, with our DFT code for the band edges and the permittivity, and pydefect 0.10.1 for the correction", "known_error": "Where two crystals' limits differed by 0.75 eV or more, the one with the lower value had reached the higher measured carrier density in 26 of 26 p-type pairs, mostly against three oxides, and 36 of 47 n-type ones, and in wide gaps the limits can be too hopeful by 0.7 eV or more."}, "notes": ["A limit is the Fermi level at which the first of these native defects costs nothing, and says nothing of whether a dopant dissolves or is shallow.", "The remaining notes are on the crystal's structure and ground state.", "The gap in r²SCAN+rVV10 is typically 20 to 30% too narrow, by our tests."], "caution": "Some of these results are doubtful; see the notes after them.", "structure": {"cell": {"a": 7.746, "b": 11.295, "c": 12.222, "alpha": 90.31, "beta": 108.35, "gamma": 90}, "sites": [["Sb", "2i", 0.0511, 0.4671, 0.3536], ["Sb", "2i", 0.113, 0.3342, 0.9701], ["Sb", "2i", 0.1396, 0.8228, 0.5312], ["Sb", "2i", 0.2049, 0.96, 0.1508], ["Sb", "2i", 0.3083, 0.0334, 0.8532], ["Sb", "2i", 0.3606, 0.168, 0.473], ["Sb", "2i", 0.3928, 0.6721, 0.0293], ["Sb", "2i", 0.4448, 0.5336, 0.6462], ["Se", "2i", 0.0186, 0.1958, 0.7832], ["Se", "2i", 0.0961, 0.8691, 0.944], ["Se", "2i", 0.2711, 0.3048, 0.2863], ["S", "2i", 0.0633, 0.0613, 0.3783], ["S", "2i", 0.1461, 0.3757, 0.5458], ["S", "2i", 0.187, 0.5591, 0.1204], ["S", "2i", 0.2284, 0.6893, 0.7044], ["S", "2i", 0.3143, 0.4431, 0.8739], ["S", "2i", 0.3492, 0.6203, 0.4515], ["S", "2i", 0.3983, 0.1231, 0.0468], ["S", "2i", 0.4345, 0.9414, 0.6212], ["S", "2i", 0.4776, 0.8063, 0.2051]], "relaxed_in": "r²SCAN+rVV10", "starting_structure": "an ordered model of a disordered alloy, made by putting other elements into a structure from the Materials Project or the Crystallography Open Database and relaxing it with the learned potential PET-OMat"}, "values": {"host_band_gap_eV": 1.68, "p_type_limit_above_valence_band_eV": 0.2, "n_type_limit_below_conduction_band_eV": 0.41, "growth_for_these_limits": "the best for each doping"}, "ground_state": {"method": "r²SCAN+rVV10", "program": "our DFT code", "energy_above_hull_meV_per_atom": 4, "magnetic_order": "none"}, "notes_on_the_results": {"notes": ["The limits are from vacancies of Sb, Se and S; interstitial Sb, Se and S; the antisites S on Sb, Se on Sb, Sb on S and Sb on Se. Of the sites of Sb and S, only three each were calculated. Net charges are in brackets, with any spin. With its electrons paired, each is taken at its usual charges. Unpaired electrons are tried where one of those states has a level for them. A listed state needn't be the defect's stable one anywhere in the gap, and at a high charge may include carriers that the host traps beside it. The supercell has 80 atoms, and its images lie 12.2 Å apart. There, at one mean-value k-point, away from Γ, VASP relaxed 44 defect structures with PBEsol, and then, with r²SCAN+rVV10, each defect's best at each charge that it held. A relaxation stops, often at its first step in the second functional, once it is predicted to gain under 4 meV more in the first or 8 meV in the second, and that gain is counted. One that runs out of steps may have up to 50 meV left. The size correction (after Kumagai and Oba) uses a static permittivity of 12 to 106 by axis.", "Aligned by the mean electrostatic potential, HSE06's valence-band top lies 0.23 eV below r²SCAN+rVV10's, and its conduction-band bottom 0.16 eV above r²SCAN+rVV10's, whose gap is 1.29 eV with the supercell's settings. These values leave out spin–orbit coupling, which narrows the ground state's gap by 0.04 eV. The chemical potentials are bounded by the crystal's competing phases, calculated in our DFT code with r²SCAN+rVV10 at 0 K. Any lower form of its own formula is ignored. These energies put the crystal 4 meV per atom above its competing phases of other formulas, which is within the functional's error, so it is taken as level with them, which narrows the chemical potentials' range or fixes them.", "p-type limit: 0.20 eV, counted from the valence-band top into the gap. With the Fermi level there, the S vacancy (2+), the Se vacancy (2+) and interstitial Sb (5+) cost nothing. By HSE06's edges that is too near the edge to tell whether p-type doping is hindered. This is with chemical potentials, counted from the elements at 0 K, of −0.72 eV for Sb, 0.00 eV for Se and −0.05 eV for S, in equilibrium with elemental Se, solid Sb₂S₃ from the Materials Project and solid Sb₂Se₃ from the Materials Project.", "In that growth, with the Fermi level at the valence-band top, the formation energies, in the order in which the donors would pin it, are −0.40 eV for the S vacancy (2+), −0.40 eV for the Se vacancy (2+), −0.98 eV for interstitial Sb (5+), −0.44 eV for interstitial Sb (3+), 0.11 eV for interstitial Sb (4+, spin 1/2), 0.21 eV for Se on Sb (+), 0.67 eV for interstitial Sb (2+, spin 1/2) and 0.42 eV for S on Sb (+). Where a defect costs more at a greater charge, by these energies it never takes that charge with the Fermi level in the gap. Around the S vacancy (2+), its 3 nearest Sb (at first 2.53 to 2.70 Å away) move by 0.2 to 0.6 Å outwards.", "n-type limit: 0.41 eV, counted from the conduction-band bottom into the gap. With the Fermi level there, the Sb vacancy (3−) costs nothing. This is with chemical potentials, counted from the elements at 0 K, of 0.00 eV for Sb, −0.48 eV for Se and −0.53 eV for S, in equilibrium with elemental Sb, solid Sb₂S₃ from the Materials Project and solid Sb₂Se₃ from the Materials Project.", "In that growth, with the Fermi level at the conduction-band bottom, the formation energies, in the order in which the acceptors would pin it, are −1.22 eV for the Sb vacancy (3−), 0.05 eV for the Se vacancy (2−), 0.13 eV for the S vacancy (2−), 0.17 eV for interstitial S (2−), 0.09 eV for Sb on Se (−), 0.44 eV for the Sb vacancy (2−, spin 1/2), 0.26 eV for Sb on S (−), 1.01 eV for interstitial Se (2−), 0.77 eV for the S vacancy (−, spin 1/2), 0.94 eV for the Se vacancy (−, spin 1/2), 1.53 eV for interstitial S (−, spin 1/2) and 1.74 eV for interstitial Se (−, spin 1/2). Around the Sb vacancy (3−), its 3 nearest S (at first 2.52 to 2.57 Å away) move by up to 0.5 Å outwards and 0.1 Å inwards.", "A hole or an electron in a wide orbital that is made of a band's own states is taken to move with that band's edge from r²SCAN to HSE06. The formation energies above include that change, which is 0.23 eV for interstitial Sb (4+, spin 1/2) and 0.23 eV for the Sb vacancy (2−, spin 1/2)."]}, "run_times": {"this_property": ["Our DFT code, r²SCAN single point, 2 runs (40 atoms): 12 s (12 k-points) and 31 s (45 k-points) on 16 vCPUs (AMD EPYC).", "Our DFT code, r²SCAN single point with band energies, 6 runs (40 atoms): from 18 s (12 k-points, bands at 15 k-points) to 62 s (12 k-points, bands at 69 k-points) on 16 vCPUs (AMD EPYC), summing to 3.8 min.", "Our DFT code, HSE06 single point with band energies (40 atoms, 6 k-points, bands at 5 k-points): 7.8 min on 32 vCPUs (AMD EPYC).", "Our DFT code, r²SCAN DFPT Γ-point phonons, permittivity and Born charges with their ground state (40 atoms, 24 k-points, further k-points of its own for the field's response): 13 min on 16 vCPUs (AMD EPYC).", "Our DFT code, r²SCAN DFPT Γ-point phonons with their ground state (40 atoms, 90 k-points): 33 min on 16 vCPUs (AMD EPYC).", "pydefect, finite-size charge corrections, 64 runs: 2 to 4 s each on 4 vCPUs, summing to 3.4 min.", "Its runs, timed or not, include those on the perfect crystal, and any on an element, but not those behind its hull of competing phases."]}}